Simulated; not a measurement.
{"formula": "Rb2Zn5As4", "space_group": "Cmcm", "property": "effective masses", "method": {"name": "r²SCAN without spin–orbit coupling or phonons, as the bare bands' conductivity masses, averaged over each edge's carriers at 300 K", "program": "The DFT code and BoltzTraP2 26.3.1", "known_error": "In our tests against HSE06 with spin–orbit coupling, r²SCAN's mean masses were 8% off for the electrons of 12 semiconductors and 13% off for the holes of nine, which were mostly too light."}, "notes": ["A carrier's mass is the harmonic mean over directions.", "The distance to the next band is the least at one k-point, among the states within 0.1 eV of the edge.", "Coordinates of k are in the reciprocal axes of the conventional cell."], "caution": "Some of these results are doubtful; see the notes after them.", "values": {"electron_mass_mₑ": 0.16, "electron_masses_by_direction_mₑ": {"along a": 0.14, "along c": 0.15, "along b": 0.22}, "electron_density_of_states_mass_mₑ": 0.25, "effective_density_of_conduction_states_at_300_K_per_cm3": 3.1e+18, "conduction_bottom_at": "near k = (1, 0.28, 0)", "distance_to_the_next_conduction_band_eV": 0.47, "hole_mass_mₑ": 0.49, "hole_masses_by_direction_mₑ": {"along a": 0.26, "along c": 0.81, "along b": 0.93}, "hole_density_of_states_mass_mₑ": 1.3, "effective_density_of_valence_states_at_300_K_per_cm3": 3.9e+19, "valence_top_at": "near k = (0, 0, 0.17)", "distance_to_the_next_valence_band_eV": 0.0}, "structure": {"cell": {"a": 11.647, "b": 7.105, "c": 11.745}, "sites": [["Rb", "8e", 0.2174, 0, 0], ["Zn", "4c", 0, 0.0111, 0.25], ["Zn", "8f", 0, 0.344, 0.6082], ["Zn", "8g", 0.1442, 0.3845, 0.25], ["As", "8f", 0, 0.2819, 0.0999], ["As", "8g", 0.1559, 0.7583, 0.25]], "relaxed_in": "r²SCAN", "starting_structure": "a measured one from the Crystallography Open Database"}, "ground_state": {"method": "r²SCAN", "program": "dft", "energy_above_hull_meV_per_atom": 4, "magnetic_order": "none"}, "notes_on_the_results": {"notes": ["With spin–orbit coupling the valence top is at Γ, so the holes' masses may differ from these.", "The remaining notes are on the crystal's structure and ground state.", "At its size, the gap in r²SCAN is typically 20 to 40% too narrow, by our tests, and can be under half the real one."]}, "run_times": {"this_property": ["r²SCAN single point with band energies, 6 runs (22 atoms, 48 k-points): from 15 s (bands at 26 k-points) to 54 s (bands at 238 k-points) on 16 vCPUs (AMD EPYC), summing to 4.1 min.", "r²SCAN single point with band energies (22 atoms, 48 k-points, bands at 2 k-points): 26 s on 4 vCPUs (AMD EPYC).", "BoltzTraP2, band interpolation and Boltzmann transport (22 atoms, 5 bands, 624 irreducible k-points): 10 s on 4 vCPUs (AMD EPYC).", "Together these used 67 vCPU-minutes."]}}